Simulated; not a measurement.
{"formula": "Fe2Se3", "space_group": "C2/m", "property": "band gap", "method": {"name": "HSE06, without phonons or spin–orbit coupling", "program": "dft", "known_error": "In our tests on 44 magnetic insulators of 3d metals, HSE06 missed the measured gap, mostly an edge of absorption, by 0.7 eV on average, and was usually too wide."}, "notes": ["HSE06 can open a false gap in a magnetic chalcogenide, pnictide or intermetallic compound of V, Cr, Fe, Co or Ni that is really a metal, or make a real gap far too wide: in one of our tests three times the measured one.", "The remaining notes are on the crystal's structure and ground state.", "Without a U, r²SCAN can turn an insulating sulfide or selenide with moments into a metal, as r²SCAN did GaV₄S₈ in our tests, though most such metals had no gap in HSE06 either.", "r²SCAN can give a metal moments that are too large, or that the real one lacks, and can choose the wrong order."], "values": {"band_gap_eV": 0.33, "gap_type": "direct", "valence_top_at": "Γ", "conduction_bottom_at": "Γ", "least_direct_gap_eV": 0.33}, "structure": {"cell": {"a": 13.252, "b": 3.621, "c": 8.485, "beta": 104.14}, "sites": [["Fe", "4i", 0.144, 0, 0.3184], ["Fe", "4i", 0.3403, 0, 0.1646], ["Se", "4i", 0.1383, 0, 0.0286], ["Se", "4i", 0.2058, 0, 0.6395], ["Se", "4i", 0.4809, 0, 0.681]], "relaxed_in": "r²SCAN", "starting_structure": "a calculated one from the Open Quantum Materials Database"}, "ground_state": {"method": "r²SCAN", "program": "dft", "energy_above_hull_meV_per_atom": 97, "band_gap_eV": 0.0, "magnetic_order": "ferrimagnetic"}, "notes_on_the_results": {"notes": ["Both edges belong to the spin of the positive moments.", "The remaining notes are on the crystal's structure and ground state.", "Its opposed Fe moments are equal, as in an antiferromagnet, and it counts as ferrimagnetic only because no symmetry relates their sites."]}, "run_times": {"this_property": ["HSE06 single point with band energies, 4 runs (10 atoms, 80 k-points, spin-polarised): from 83 s to 2.3 min (both of those: bands at 9 k-points) on 16 vCPUs (AMD EPYC), summing to 6.8 min.", "PBEsol+U single point, 6 runs (10 atoms, 16 k-points, spin-polarised): 7 to 15 s each on 4 vCPUs (AMD EPYC), summing to 59 s.", "PBEsol+U search for the lowest filling of the orbitals (10 atoms, 16 k-points, spin-polarised, light settings): 34 s on 4 vCPUs (AMD EPYC).", "Together these used 1.9 vCPU-hours."]}}